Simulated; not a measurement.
{"formula": "SmCuS2", "space_group": "P2_1/c", "property": "surface energy and band edges", "of": {"face": "(1 0 2)", "termination": "Cu, with Sm at 0.31 Å beneath it as cut"}, "method": {"name": "r²SCAN on a slab, with HSE06 for the band edges that are marked so", "program": "our DFT code", "known_error": "In our tests on ten faces, ionisation energies were on average 0.4 eV off in HSE06 and 0.8 in r²SCAN, and up to 1.1 and 1.7 too low (MgO), and seven faces' affinities 0.3 and 0.4 eV off on average, and up to 0.9 and 1.2; the surface energy is untested."}, "notes": ["The cut breaks 11.0 Sm–S (2.81 to 3.06 Å) and 3.7 Cu–S (2.39 Å) bonds per nm², besides 3.7 Sm–Cu (3.34 Å) and 1.8 Cu–Cu (2.54 Å) contacts, for the two new faces together.", "The band edges leave out the 4f levels of Sm, which may really lie in the gap and set the ionisation energy or the affinity.", "The slab is bare and stoichiometric. A learned potential (PET-OMat) chose its cut and starting positions, from which r²SCAN relaxed it, with its middle held. A reconstruction may have been missed.", "The remaining notes are on the crystal's structure and ground state.", "Sm is calculated as trivalent, with its 4f electrons held in the core, so their moment and levels are left out. Its PAW file is pslibrary's, regenerated with an added f projector that was set by agreement with VASP.", "Sm's empty 4f level may really lie below the conduction band, and narrow the gap.", "r²SCAN puts Cu's and Ag's filled d levels too high, so such a compound's gap is typically 0.6 to 1.1 eV too narrow, and can close."], "caution": "The crystal's structure or ground state is in some doubt; see the notes after the results.", "structure": {"cell": {"a": 6.456, "b": 7.105, "c": 6.804, "beta": 97.62}, "sites": [["Sm", "4e", 0.1919, 0.0504, 0.3015], ["Cu", "4e", 0.4209, 0.6586, 0.4462], ["S", "4e", 0.0818, 0.726, 0.498], ["S", "4e", 0.4118, 0.1151, 0.7221]], "relaxed_in": "r²SCAN", "starting_structure": "a measured one from the Crystallography Open Database", "slab": {"atoms": 96, "thickness_A": 17.0, "surface_cell": {"a": 7.11, "b": 15.37, "gamma": 90.0}}}, "values": {"surface_energy_J_per_m2": 0.52, "ionisation_energy_eV": 4.73, "electron_affinity_eV": 3.32, "ionisation_energy_hse06_eV": 5.22, "electron_affinity_hse06_eV": 3.11, "gap_at_face_eV": 1.41, "tensile_surface_stress_averaged_over_directions_N_per_m": 0.3, "outer_atoms_move_out_from_slab_middle_A": {"Cu": -0.9}}, "ground_state": {"method": "r²SCAN", "program": "our DFT code", "energy_above_hull_meV_per_atom": 0, "magnetic_order_without_4f_moments": "none"}, "notes_on_the_results": {"notes": ["The remaining notes are on the crystal's structure and ground state.", "Learned potentials relaxed some other structures of this formula and put them higher, and DFT didn't calculate them, so one may still be lower."]}, "run_times": {"this_property": ["The learned potential PET-OMat, first guess at the structure, which DFT may not use (16 atoms): 10 s on 4 vCPUs (AMD EPYC).", "The learned potential PET-OMat, screening and relaxations of candidate slabs, 3 runs (at most 128 atoms): from 70 s (1 face) to 8.4 min (14 faces) on 16 vCPUs, summing to 11 min.", "Our DFT code, r²SCAN relaxation in a fixed cell, 6 runs (cell with vacuum): from 22 s (32 atoms, 9 k-points, 6 steps) to 93 s (96 atoms, 6 k-points, 6 steps) on 16 vCPUs, summing to 4.6 min.", "Our DFT code, r²SCAN single point, 7 runs: from 10 s (16 atoms, 54 k-points) to 70 s (64 atoms, 6 k-points, cell with vacuum) on 4 vCPUs (AMD EPYC), summing to 3.3 min.", "Our DFT code, r²SCAN single point, 5 runs (cell with vacuum): from 16 s (32 atoms, 12 k-points) to 48 s (96 atoms, 6 k-points) on 16 vCPUs (AMD EPYC), summing to 2.0 min.", "Our DFT code, r²SCAN single point with band energies, 3 runs (cell with vacuum): from 38 s (48 atoms, 12 k-points, bands at 20 k-points) to 2.0 min (96 atoms, 6 k-points, bands at 14 k-points) on 16 vCPUs (AMD EPYC), summing to 3.4 min.", "Our DFT code, r²SCAN single point with band energies, 2 runs (16 atoms, bands at 1 k-point): 11 s (24 k-points) and 15 s (54 k-points) on 4 vCPUs (AMD EPYC).", "Our DFT code, HSE06 single point with band energies (16 atoms, 54 k-points, bands at 1 k-point): 2.7 min on 16 vCPUs (AMD EPYC).", "Our DFT code, HSE06 single point (64 atoms, 2 k-points, cell with vacuum): 34 min on 32 vCPUs (AMD EPYC).", "Our DFT code, HSE06 single point, 2 runs (32 atoms, 4 k-points, cell with vacuum): 7.0 to 13 min each on 16 vCPUs (AMD EPYC).", "Together these used 30 vCPU-hours.", "These runs were for 3 cuts of its faces together."]}}